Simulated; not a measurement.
{"formula": "Ni14GaP", "space_group": "P4/mmm", "property": "band gap", "method": {"name": "HSE06, without phonons or spin–orbit coupling", "program": "dft", "known_error": "In our tests HSE06 closed several narrow gaps, of up to 0.3 eV, and an optical one of 0.75 eV. A zero can also be false where the real crystal has a lower symmetry."}, "notes": ["The run keeps the crystal's symmetry, so it could miss a gap that needs orbitals or charges to order.", "The remaining notes are on the crystal's structure and ground state.", "r²SCAN can give a metal moments that are too large, or that the real one lacks, and can choose the wrong order."], "values": {"band_gap_eV": 0.0}, "structure": {"cell": {"a": 4.958, "c": 6.914}, "sites": [["Ni", "1a", 0, 0, 0], ["Ni", "1c", 0.5, 0.5, 0], ["Ni", "2e", 0, 0.5, 0.5], ["Ni", "2f", 0, 0.5, 0], ["Ni", "8r", 0.2536, 0.2536, 0.2497], ["Ga", "1b", 0, 0, 0.5], ["P", "1d", 0.5, 0.5, 0.5]], "relaxed_in": "r²SCAN", "starting_structure": "a calculated one from the Alexandria database"}, "ground_state": {"method": "r²SCAN", "program": "dft", "energy_above_hull_meV_per_atom": 87, "band_gap_eV": 0.0, "magnetic_order": "ferromagnetic"}, "notes_on_the_results": {"notes": ["Neither spin has a gap at the Fermi level in HSE06.", "HSE06's result is from a start with a U on the d or f orbitals (but none in the result), which ends 20 meV per atom below the usual start, with no atom moved."]}, "run_times": {"this_property": ["HSE06 single point with band energies, 2 runs (16 atoms, 108 k-points, bands at 12 k-points, spin-polarised): 73 s to 5.4 min each on 16 vCPUs.", "HSE06 single point (16 atoms, 108 k-points, spin-polarised): 47 s on 16 vCPUs (AMD EPYC).", "Together these used 2.0 vCPU-hours."]}}